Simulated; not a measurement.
{"formula": "C12H16Br2O2", "space_group": "P-1", "property": "relaxed structure and formation energy", "method": {"name": "r²SCAN+rVV10", "program": "dft", "known_error": "On molecular and organic crystals with hydrogen in our tests, none with a Hubbard U, it put 14 formation energies 0.1 eV per atom below their measured enthalpies, and made volumes 5% too small, on average. Its competing phases and elements may have used any of our builds. Put on one zero, their energies agreed within 0.13 meV per atom in nine of ten, but about one magnetic run in fifty ended in another state."}, "notes": ["The hull is built from a list of measured and predicted phases of these elements, in the same method. Most of those were relaxed by a learned potential and then loosely by DFT, which in a few left the potential's cell as it was.", "The formation energy leaves out zero-point energy, which matters with so much hydrogen.", "The cohesive energy is relative to free atoms, and not to free molecules.", "An organic compound can lie far above the hull and still keep, since its bonds change only over high barriers.", "The groups are judged by their atoms' distances, and leave out bonds to metals.", "A label such as C1 counts that element's sites, in the structure's order.", "The formation energy is relative to graphite, H₂ molecules, O₂ molecules and solid Br₂.", "Our list of phases has no other structure of this formula, so none was compared.", "In a crystal of molecules, the gap in r²SCAN+rVV10 was typically 35 to 45% narrower than by G₀W₀ in our tests."], "values": {"formation_energy_eV_per_atom": -0.2, "energy_above_hull_meV_per_atom": 159, "cohesive_energy_eV_per_atom": 4.53, "band_gap_eV": 2.84, "gap_is_direct": true, "least_direct_gap_eV": 2.84, "density_g_per_cm3": 1.95, "volume_Å3_per_atom": 9.38, "magnetic_order": "none", "covalent_groups_of_non_metals_per_formula_unit": {"C12H16Br2O2": 1}, "dimensions_of_bonding": 0, "is_polar": false, "nearest_neighbours_Å": {"C–H": 1.09, "C–O": 1.21, "C–C": 1.5, "C–Br": 1.98}, "neighbours": {"C1, C4, C6, C10 and C12": "2 H at 1.09 to 1.10 Å (107 to 109° apart) and 2 C at 1.50 to 1.55 Å (C–C–C 105 to 113°)", "C2 and C7": "1 O at 1.21 to 1.22 Å and 2 C at 1.50 to 1.52 Å", "C3": "3 C (1 at 1.51, 1 at 1.52 and 1 at 1.54 Å) and 1 Br at 2.02 Å", "C5 and C11": "1 H at 1.09 Å and 3 C at 1.52 to 1.54 Å", "C8": "3 H at 1.09 Å and 1 C at 1.52 Å", "C9": "1 H at 1.09 Å, 2 C at 1.52 and 1.53 Å (C–C–C 119°) and 1 Br at 1.98 Å", "H1, H2, H3, H4, H5, H6, H7, H8, H9, H10, H11, H12, H13, H14, H15 and H16": "1 C at 1.09 to 1.10 Å", "O1 and O2": "1 C at 1.21 to 1.22 Å", "Br1 and Br2": "1 C at 1.98 to 2.02 Å"}, "lowest_mixture_of_other_formulas": [{"formula": "CH4", "space_group": "I-43m", "share_of_atoms": 0.391, "formation_energy_eV_per_atom": -0.258, "structure_is_from": "the Materials Project"}, {"formula": "(H3O)Br", "space_group": "R3m", "share_of_atoms": 0.312, "formation_energy_eV_per_atom": -0.827, "structure_is_from": "the Materials Project"}, {"formula": "C", "share_of_atoms": 0.297}], "energy_above_that_mixture_meV_per_atom": 159}, "structure": {"cell": {"a": 5.704, "b": 7.035, "c": 15.638, "alpha": 77.29, "beta": 80.4, "gamma": 82.03}, "sites": [["C", "2i", -0.0018, 0.2323, 0.1234], ["C", "2i", 0.0093, 0.3581, 0.2661], ["C", "2i", 0.141, 0.3075, 0.1798], ["C", "2i", 0.149, 0.4295, 0.324], ["C", "2i", 0.1774, 0.2842, 0.4119], ["C", "2i", 0.1867, 0.1481, 0.055], ["C", "2i", 0.2068, 0.9803, 0.3477], ["C", "2i", 0.3023, 0.3787, 0.4681], ["C", "2i", 0.3088, 0.9707, 0.252], ["C", "2i", 0.3255, 0.0901, 0.3978], ["C", "2i", 0.3674, 0.1604, 0.1863], ["C", "2i", 0.4281, 0.1204, 0.0918], ["H", "2i", 0.0001, 0.25, 0.4462], ["H", "2i", 0.051, 0.5656, 0.34], ["H", "2i", 0.1002, 0.8831, 0.8326], ["H", "2i", 0.1339, 0.6554, 0.9056], ["H", "2i", 0.1389, 0.0102, 0.0453], ["H", "2i", 0.1972, 0.2484, -0.0093], ["H", "2i", 0.1945, 0.8889, 0.2274], ["H", "2i", 0.2066, 0.5203, 0.4768], ["H", "2i", 0.3257, 0.4628, 0.2895], ["H", "2i", 0.3125, 0.2852, 0.5333], ["H", "2i", 0.3374, -0.0032, 0.4632], ["H", "2i", 0.4833, 0.4042, 0.4353], ["H", "2i", 0.5058, 0.1186, 0.3652], ["H", "2i", 0.5092, 0.2211, 0.2074], ["H", "2i", 0.4535, 0.7746, 0.9483], ["H", "2i", 0.5225, -0.0255, 0.0922], ["O", "2i", 0.0305, 0.8977, 0.3813], ["O", "2i", 0.2018, 0.664, 0.7134], ["Br", "2i", 0.2464, 0.5675, 0.1112], ["Br", "2i", 0.3921, 0.206, 0.7366]], "relaxed_in": "r²SCAN+rVV10", "before_relaxation": {"source": "a measured one from the Crystallography Open Database", "space_group": "P-1", "cell": {"a": 5.851, "b": 7.228, "c": 15.875, "alpha": 77.2, "beta": 80.43, "gamma": 81.69}, "sites": [["C", "2i", 0.0024, 0.2406, 0.1242], ["C", "2i", 0.0168, 0.3604, 0.2651], ["C", "2i", 0.1436, 0.3123, 0.1796], ["C", "2i", 0.1507, 0.4274, 0.3237], ["C", "2i", 0.1812, 0.284, 0.4094], ["C", "2i", 0.1846, 0.1561, 0.0579], ["C", "2i", 0.2084, 0.9916, 0.3445], ["C", "2i", 0.3, 0.3732, 0.4669], ["C", "2i", 0.3084, 0.9812, 0.2499], ["C", "2i", 0.3227, 0.0976, 0.3942], ["C", "2i", 0.3618, 0.1666, 0.1854], ["C", "2i", 0.4177, 0.1301, 0.092], ["H", "2i", 0.0293, 0.2554, 0.4386], ["H", "2i", 0.0691, 0.5442, 0.3378], ["H", "2i", 0.0889, 0.8556, 0.8402], ["H", "2i", 0.0999, 0.6565, 0.9037], ["H", "2i", 0.1452, 0.0357, 0.0519], ["H", "2i", 0.1911, 0.2421, 0.0022], ["H", "2i", 0.2007, 0.9226, 0.2275], ["H", "2i", 0.2081, 0.4903, 0.4758], ["H", "2i", 0.3024, 0.4517, 0.2928], ["H", "2i", 0.3129, 0.2875, 0.5219], ["H", "2i", 0.344, 0.0172, 0.4498], ["H", "2i", 0.4533, 0.3985, 0.4381], ["H", "2i", 0.4725, 0.1257, 0.3626], ["H", "2i", 0.4778, 0.2196, 0.2062], ["H", "2i", 0.481, 0.7812, 0.9437], ["H", "2i", 0.4924, 0.0025, 0.0928], ["O", "2i", 0.0382, 0.912, 0.3768], ["O", "2i", 0.1903, 0.657, 0.7157], ["Br", "2i", 0.2456, 0.5625, 0.1137], ["Br", "2i", 0.4024, 0.1921, 0.7399]]}}, "measured": ["Measured at 298 K: a = 5.851 Å, b = 7.228 Å, c = 15.875 Å, α = 77.20°, β = 80.43° and γ = 81.69° (Umehara et al., Acta Crystallographica C, 1999; COD 2008508). The relaxed volume is 6.5% smaller. In the measured cell, the relaxed fractional coordinates put every atom but H within 0.13 Å of its measured place, and every H within 0.26 Å. A measured place of H is often rough, above all where it was found with X-rays, which hardly see H and put it too near the atom that it is bonded to."], "notes_on_the_results": {"notes": ["DFT reaches this structure both by itself and after a learned potential has taken the relaxation's first steps. No distortion of lower symmetry was looked for, except any that an order of spins or orbitals brings, so the crystal may be unstable against one.", "Its volume ends 6% smaller than in the measured structure from which it began. The calculation leaves out thermal and zero-point expansion.", "The strongest bonds, judged by their lengths, form separate C₁₂H₁₆O₂Br₂ groups, and the shortest contact between those is H–H at 2.28 Å. Between atoms other than H it is O–Br at 3.22 Å.", "No moments survive from a start with parallel spins.", "The band gap is direct, at the zone-boundary point k = (0.5, 0, 0). The valence bands are as high at the zone-boundary point k = (0, 0, 0.5), to within 0.01 eV. Here k is in the reciprocal axes of the conventional cell."]}, "run_times": {"relaxation_and_ground_state": ["The learned potential PET-MAD, first guess at the structure, which DFT may not use (64 atoms): 32 s on 4 vCPUs (Intel Xeon).", "r²SCAN+rVV10 single point, 2 runs (64 atoms, 18 k-points, spin-polarised): 14 to 19 s each on 16 vCPUs (Intel Xeon).", "r²SCAN+rVV10 relaxation, 4 runs (64 atoms): from 20 s (18 k-points, 12 steps) to 37 s (72 k-points, 2 steps) on 16 vCPUs, summing to 1.9 min.", "r²SCAN+rVV10 single point with band energies, 3 runs (64 atoms, 24 k-points): from 10 s (bands at 15 k-points) to 38 s (bands at 81 k-points) on 16 vCPUs (Intel Xeon), summing to 74 s.", "Together these used 61 vCPU-minutes."]}}